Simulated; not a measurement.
{"formula": "Ca3Zn2Ge4", "space_group": "C2/m", "property": "electric field gradients and quadrupole couplings", "method": {"name": "r²SCAN", "program": "dft", "known_error": "In our tests on 74 crystals, 83 quadrupole couplings of various elements lay typically 10% from the measured ones, and within 25% four times in five, though small ones can be far off."}, "notes": ["The gradients are for atoms at rest. Vzz is the tensor's principal value of largest size. A coupling is the size of eQVzz/h, for the isotope's tabulated quadrupole moment Q (Stone, IAEA, INDC(NDS)-0833, 2021). A site's number counts its element's sites in the structure's order."], "caution": "Some of these results are doubtful; see the notes after them.", "structure": {"cell": {"a": 11.207, "b": 4.218, "c": 8.298, "beta": 103.83}, "sites": [["Ca", "2a", 0, 0, 0], ["Ca", "4i", 0.3834, 0, 0.3012], ["Zn", "4i", 0.3067, 0, 0.6331], ["Ge", "4i", 0.079, 0, 0.4017], ["Ge", "4i", 0.2927, 0, 0.9358]], "relaxed_in": "r²SCAN", "starting_structure": "a calculated one from the Alexandria database"}, "values": {"sites": {"Ca1": {"Vzz_1e21_V_per_m2": -1.03, "asymmetry": 0.99, "isotope": "43Ca", "quadrupole_coupling_size_MHz": 1.01, "highest_NQR_line_MHz": 0.194}, "Ca2": {"Vzz_1e21_V_per_m2": 1.38, "asymmetry": 0.07, "isotope": "43Ca", "quadrupole_coupling_size_MHz": 1.36, "highest_NQR_line_MHz": 0.291}, "Zn": {"Vzz_1e21_V_per_m2": 2.62, "asymmetry": 0.43, "Vzz_axis": "at 83° to its shortest bond (to Ge)", "isotope": "67Zn", "quadrupole_coupling_size_MHz": 7.72, "highest_NQR_line_MHz": 2.24}, "Ge1": {"Vzz_1e21_V_per_m2": 11.8, "asymmetry": 0.05, "isotope": "73Ge", "quadrupole_coupling_size_MHz": 56.1, "highest_NQR_line_MHz": 9.35}, "Ge2": {"Vzz_1e21_V_per_m2": -13.8, "asymmetry": 0.31, "isotope": "73Ge", "quadrupole_coupling_size_MHz": 65.4, "highest_NQR_line_MHz": 10.8}}}, "ground_state": {"method": "r²SCAN", "program": "dft", "energy_above_hull_meV_per_atom": 47, "magnetic_order": "none"}, "notes_on_the_results": {"notes": ["At Ca1, Ca2, Ge1 and Ge2, a coarser mesh of k-points may change the gradient by up to a quarter, or by 0.04 × 10²¹ V/m² where it is small.", "Where the asymmetry is near 1, Vzz's sign and axis say little."]}, "run_times": {"this_property": ["r²SCAN single point with electric field gradients, 2 runs (9 atoms): 21 s (1,080 k-points) and 38 s (2,430 k-points) on 16 vCPUs (AMD EPYC)."]}}